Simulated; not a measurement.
{"formula": "V4O3F9", "space_group": "P1", "property": "relaxed structure and formation energy", "method": {"name": "r²SCAN+U (U = 1 eV on V)", "program": "dft", "known_error": "On oxides and halides with a U in our tests, it missed measured formation enthalpies by 0.03 eV per atom and volumes by 1% on average. Its competing phases and elements may have used any of our builds. Put on one zero, their energies agreed within 0.13 meV per atom in nine of ten, but about one magnetic run in fifty ended in another state."}, "notes": ["DFT took every step of the relaxation. No distortion of lower symmetry was looked for, except any that an order of spins or orbitals brings, so the crystal may be unstable against one.", "The hull is built from a list of measured and predicted phases of these elements, in the same method. Most of those were relaxed by a learned potential and then loosely by DFT, which in a few left the potential's cell as it was.", "The energies of the metals with a U, and of O₂, F₂ and Cl₂, each have a shift that is fitted to measured formation enthalpies.", "In our tests on fluorides of Cr and Co, the method favoured the metal's higher valence by about 0.2 eV per metal atom, which bears on the energy above the hull.", "A label such as V1 counts that element's sites, in the structure's order.", "The formation energy is relative to V's fitted energy, O₂'s fitted energy and F₂'s fitted energy.", "In our tests on five chlorides and bromides, the gap in r²SCAN with a U was up to 1.5 eV too narrow. We have tested no fluoride, whose gap may be several eV too narrow.", "r²SCAN+U can choose the wrong magnetic order, or give one to a crystal that really has none."], "caution": "Some of these results are doubtful; see the notes after them.", "values": {"formation_energy_eV_per_atom": -2.944, "energy_above_hull_meV_per_atom": 16, "band_gap_eV": 1.39, "gap_is_direct": false, "least_direct_gap_eV": 1.55, "density_g_per_cm3": 3.5, "volume_Å3_per_atom": 12.55, "magnetic_order": "ferrimagnetic", "kind_of_order_is_decided_in_this_method": true, "net_moment_μB_per_formula_unit": 3.0, "dimensions_of_bonding": 3, "is_polar": true, "nearest_neighbours_Å": {"V–O": 1.61, "V–F": 1.91}, "neighbours": {"V1": "1 O at 1.65 Å and 5 F at 1.94 to 1.98 Å [VOF₅ octahedron, uneven bonds, angles 84 to 98°]", "V2 and V4": "2 O (1 at 1.61 and 1 at 2.14 to 2.15 Å) and 4 F at 1.93 to 1.95 Å [VO₂F₄ octahedron, uneven bonds, angles 81 to 99°]", "V3": "5 F at 1.91 to 1.97 Å and 1 O at 1.93 Å [VF₅O octahedron]", "O1, O2 and O3": "2 V (1 at 1.61 to 1.65 and 1 at 1.93 to 2.15 Å) (156 to 157° apart)", "F1, F2, F3, F4, F5, F6, F7, F8 and F9": "2 V at 1.91 to 1.98 Å (139 to 153° apart)"}, "shortest_distances_of_other_pairs_Å": {"V–V": 3.51}, "lowest_mixture_of_other_formulas": [{"formula": "VOF2", "space_group": "Cc", "share_of_atoms": 0.5, "formation_energy_eV_per_atom": -2.88, "structure_is_from": "our own calculations"}, {"formula": "V2OF5", "space_group": "C2", "share_of_atoms": 0.5, "formation_energy_eV_per_atom": -3.04, "structure_is_from": "the Materials Project"}], "energy_above_that_mixture_meV_per_atom": 16}, "structure": {"cell": {"a": 5.102, "b": 5.323, "c": 7.399, "alpha": 92.54, "beta": 90.24, "gamma": 90.41}, "sites": [["V", "1a", 0, 0, 0], ["V", "1a", 0.0041, 0.0253, 0.5094], ["V", "1a", 0.4733, 0.4812, 0.0022], ["V", "1a", 0.5137, 0.5166, 0.4974], ["O", "1a", 0.1862, 0.2718, 0.5431], ["O", "1a", 0.251, 0.1877, 0.9661], ["O", "1a", 0.758, 0.7006, 0.4629], ["F", "1a", 0.0771, 0.9611, 0.2556], ["F", "1a", 0.1745, 0.6834, 0.9466], ["F", "1a", 0.2613, 0.7737, 0.5663], ["F", "1a", 0.3735, 0.4964, 0.2537], ["F", "1a", 0.5776, 0.4737, 0.7531], ["F", "1a", 0.6866, 0.7894, 0.0446], ["F", "1a", 0.6829, 0.196, 0.4457], ["F", "1a", 0.7679, 0.282, 0.0634], ["F", "1a", 0.8679, -0.0032, 0.7523]], "relaxed_in": "r²SCAN+U (U = 1 eV on V)", "before_relaxation": {"source": "a calculated one from the Alexandria database", "space_group": "P1", "cell": {"a": 5.277, "b": 5.423, "c": 7.625, "alpha": 91.3, "beta": 90.32, "gamma": 90.89}, "sites": [["V", "1a", 0, 0, 0], ["V", "1a", 0.0037, 0.0147, 0.5056], ["V", "1a", 0.4762, 0.4822, 0.0019], ["V", "1a", 0.5077, 0.5129, 0.4989], ["O", "1a", 0.2127, 0.2478, 0.5279], ["O", "1a", 0.2487, 0.1945, 0.9757], ["O", "1a", 0.7394, 0.7223, 0.476], ["F", "1a", 0.0581, 0.9487, 0.2528], ["F", "1a", 0.1846, 0.6944, 0.9494], ["F", "1a", 0.2388, 0.7474, 0.5601], ["F", "1a", 0.3908, 0.5033, 0.2535], ["F", "1a", 0.5639, 0.4651, 0.7513], ["F", "1a", 0.6964, 0.7815, 0.0304], ["F", "1a", 0.7078, 0.216, 0.447], ["F", "1a", 0.7631, 0.27, 0.0577], ["F", "1a", 0.8886, 0.0077, 0.7521]]}}, "notes_on_the_results": {"notes": ["Through their 1 O and 5 F, V1 and V3 each share corners with 6 V (V–O/F–V 139 to 157°). Through their 2 O and 4 F, V2 and V4 each share corners with 6 V (V–F/O–V 139 to 156°).", "Another structure of this formula, one from the Materials Project in space group P1 too but with its atoms arranged differently, lies 16 meV per atom below the crystal. That structure has a formation energy of −2.960 eV per atom and 12.6 Å³ per atom, and is listed with 16 atoms in its primitive cell. On its own mesh of k-points, that structure's gap is 1.4 eV in r²SCAN+U (a full calculation may find another magnetic order, and a gap that differs by about 1 eV).", "Occupations of the d shells' natural orbitals, out of 1 for each spin, with U = 1 eV on V: V1, majority 0.98, 0.37, 0.35, 0.30, 0.19 and minority 0.28, 0.18 × 2, 0.17, 0.07; V2, majority 0.98, 0.35, 0.29, 0.28, 0.19 and minority 0.31, 0.22, 0.21, 0.19, 0.08; V3, majority 0.95, 0.94, 0.21 × 2, 0.13 and minority 0.19, 0.18, 0.09, 0.07 × 2; V4, majority 0.98, 0.35, 0.29, 0.28, 0.19 and minority 0.31, 0.22, 0.21, 0.18, 0.08.", "The electrons with a U may settle in several states, and this is the lowest that a search found in this cell.", "The band gap is indirect, from a point near k = (0.38, 0.33, −0.04) to the zone-boundary point k = (0, 0, 0.5). Both edges of the gap belong to the majority spin. The least direct gap within one spin lies at a point near k = (0.38, 0.33, −0.04). Here k is in the reciprocal axes of the conventional cell."]}, "run_times": {"relaxation_and_ground_state": ["The learned potential PET-OMat, first guess at the structure, which DFT may not use (16 atoms): 10 s on 4 vCPUs (AMD EPYC).", "r²SCAN+U single point, 26 runs (16 atoms): from 16 s (24 k-points, spin-polarised, light settings) to 1.7 min (36 k-points, spin-polarised) on 4 vCPUs (Intel Xeon), summing to 19 min.", "r²SCAN+U single point, 72 runs (spin-polarised): from 8 s (32 atoms, 16 k-points, light settings) to 2.4 min (32 atoms, 96 k-points) on 16 vCPUs, summing to 33 min.", "r²SCAN+U search for the lowest filling of the orbitals, 4 runs (16 atoms, spin-polarised, light settings): from 64 s (18 k-points) to 6.9 min (12 k-points) on 4 vCPUs (Intel Xeon), summing to 12 min.", "r²SCAN+U relaxation, 8 runs (spin-polarised): from 29 s (16 atoms, 54 k-points, 3 steps) to 92 s (32 atoms, 3×3×3 k-mesh, 7 steps) on 16 vCPUs, summing to 7.3 min.", "r²SCAN+U single point with band energies, 2 runs (16 atoms, 192 k-points, spin-polarised): 64 s (bands at 23 k-points) and 69 s (bands at 135 k-points) on 16 vCPUs (Intel Xeon).", "Together these used 13 vCPU-hours."]}}